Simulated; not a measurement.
{"step": "ScI3* + H* → ScI2* + HI*", "face": "Al₃Sc(111)", "about": "Part of a network of reactions for the thermal atomic layer deposition of Al3Sc on itself. The slab was cut from the crystal at rev-vdW-DF2's lattice (a = 4.094 Å), and is 7.3 Å thick, with its lowest 50% of atoms held and Al and Sc outermost. In rev-vdW-DF2 it had the lowest surface energy of 9 endings of 5 low-index faces that aren't polar, each in its smallest cell, at chemical potentials midway between those of the film's equilibria with its two neighbouring solids. In rev-vdW-DF2's tests of this slab with Cl, CO and an adatom, a finer k-mesh than the energies' moved an energy of adsorption by up to 0.03 eV (2.3%), a wider cell (where the site was the same) by 0.04 eV (2.8%), and more held layers by 0.11 eV (7.6%), where the percentages are of those energies' mean size.", "method": "Plane-wave PAW DFT in our DFT code. rev-vdW-DF2 made the structures and vibrations, from starts that learned potentials proposed, and r²SCAN+rVV10, optB88-vdW and RPBE are single points on those structures. optB88-vdW is close kin to rev-vdW-DF2, so their agreement shows little, and RPBE has no dispersion, so it binds large fragments too weakly. A star marks what is adsorbed. Each fragment is alone in its cell on a clean face, where a film that grows is crowded and rough. Energies are electronic, with no zero-point energy unless they say so. The slab is Al48Sc16, with its lowest 32 atoms held, in a cell of 1.16 nm² by 22.5 Å, with a dipole correction. Its k-mesh is 2×2 shifted for structures and 3×3 shifted for energies, which are extrapolated from a Gaussian smearing of 0.2 eV. Each energy had a search for lower electronic states. rev-vdW-DF2's also tested for a magnet, and the other methods have spin only where it found one. Wavenumbers are with the slab held still, so by the reduced mass the stretch of a bond to one of its atoms is too low, by up to about half where that atom is much the lighter. Reactants and products are each at their lowest found, and apart, from runs that aren't among those timed here. For a metal complex that any cycle doses, a whole silane, H2, O2, O3 and N2O, that is only among the forms in which it lands from the gas. Atoms count as bonded within 1.22 times the sum of their covalent radii plus 0.1 Å, and hollows of different stacking aren't told apart.", "search": "The learned potential PET-MAD began 36 scans and 80 guesses with the bonds half made, and refined the lowest. DFT tried 1 of the lowest paths, and a lower one may exist. Moves between sites and conformers are taken to be faster than the step. One calculator jumped between all these structures, which is the likely cause of any warning on its trajectory's energy.", "known_errors": ["Against 15 barriers of small molecules on Ru, Rh, Ir and NiAl, derived from measurements (three are those of functionals that match molecular beams, one of them RPBE), the mean absolute error was 0.41 eV (46% of the mean size) in rev-vdW-DF2, 0.50 (55%) in r²SCAN+rVV10, 0.35 (39%) in optB88-vdW and 0.16 (18%) in RPBE. On average rev-vdW-DF2 put the 7 from the gas 0.56 eV (77%) too low, the 5 splittings on the surface 0.29 eV (31%) too low and the 3 recombinations 0.28 eV (22%) too high. In rev-vdW-DF2, 29 differences between them of over 0.2 eV (0.87 on average) were 58% off, and 86% had the right sign. So rev-vdW-DF2 missed our pass mark (0.2 eV and 25%, with differences under 50% off and 85% right in sign). RPBE met it. Trends between faces are barely tested. No measured case had a halogen, a precursor or a large ligand, or was on Mo or a silicide.", "In all 26 whole reactions that were checked against tabulated enthalpies (of metal halides, carbonyls and RuO₄), all four methods put the way from the gaseous precursor to the film too far uphill, by a mean 1.6 to 1.9 eV a molecule (47% to 57% of the mean size). Their spread doesn't show this error, and how it's shared among the steps is unknown.", "A random 162 steps were searched again on PET-MAD alone, about three times as hard and from another seed. In rev-vdW-DF2 its top was over 0.1 eV lower (about 14% of a typical barrier) in 24, and that much higher in 11. Only 10 of the lower ones were converged saddles that lead to the products, and those were at most 0.5 eV lower.", "As a test of the program alone, VASP made r²SCAN+rVV10 single points on the same structures for 1099 steps of smaller fragments without spin. Its barriers differed from our DFT code's by a mean 0.004 eV (0.6% of their mean size), and by at most 0.03."], "outcome": "On the lowest proposed path DFT found no saddle, and its products relaxed straight back to the reactants. The path may rise further, so the barrier is a lower bound for it. The top is no stationary point: DFT relaxed it with its reacting coordinates held where PET-MAD's path was highest, and with springs on any other bond within the adsorbate that was about to part.", "top_above_the_reactants_eV": {"r²SCAN+rVV10": 2.41, "optB88-vdW": 2.34, "RPBE": 2.18}, "reaction_energy_eV": {"rev-vdW-DF2": 2.47, "r²SCAN+rVV10": 2.62, "optB88-vdW": 2.53, "signs": "agree"}, "rates": {"about": "By transition-state theory, at kT/h over the highest in free energy of the top and the two sides, with no tunnelling, diffusion or count of equivalent paths. Where two fragments meet, a constant is per site, and is to be multiplied by both coverages. The adsorbate's atoms vibrate harmonically on a rigid slab, with imaginary modes and those under 50 cm⁻¹ raised to that, which understates the entropy of what is loosely bound.", "°C": [200, 300, 400], "forward": {"rev-vdW-DF2_zero_point_change_to_the_top_eV": -0.06, "rev-vdW-DF2_prefactor_over_the_top_at_300_°C_per_s": "3.2e+13", "log10_rate_constant_per_s": {"rev-vdW-DF2": [-12.3, -7.6, -4.3], "r²SCAN+rVV10": [-14.0, -9.0, -5.5], "optB88-vdW": [-13.0, -8.2, -4.8], "RPBE": [-10.2, -5.9, -2.8], "range": [3.8, 3.1, 2.7], "range_without_RPBE": [1.7, 1.4, 1.2]}}, "backward": "In every method its free energy only falls, so it's at the theory's ceiling of kT/h, about 1e13 per s."}, "in_rev-vdW-DF2": {"apart": {"ScI3*": "Sc to 3 Al; I to 1 Sc (×3)", "H*": "H to 2 Al and 1 Sc", "ScI2*": "Sc to 3 Al; I to 1 Sc (×2)", "HI*": "I to 1 Sc"}, "along_the_path": {"before": {"eV_against_the_top_on_the_structures_mesh": -2.09, "parting_Sc1–I4_Å": 2.84, "forming_I4–H5_Å": 3.08, "bonded": "Sc to 3 Al; I to 1 Sc (×3); H to 2 Al and 1 Sc"}, "top": {"eV_against_the_top_on_the_structures_mesh": 0.0, "parting_Sc1–I4_Å": 4.88, "forming_I4–H5_Å": 1.75, "bonded": "Sc to 3 Al and 1 Sc; I to 1 Sc (×3); H to 1 Sc"}}, "at_the_top": {"bonds_to_the_slab_Å": {"Sc1–Al(s)": [2.71, 2.92, 2.95], "Sc1–Sc(s)": [3.7], "I2–Sc(s)": [3.03], "I3–Sc(s)": [3.04], "I4–Sc(s)": [3.04], "H5–Sc(s)": [2.17]}, "own_bonds_Å": {"Sc1–I2": 2.79, "Sc1–I3": 2.8, "I4–H5": 1.75}, "bader_charge_e": -0.49, "bader_charges_e": {"Sc1": 1.37, "I2": -0.64, "I3": -0.65, "I4": -0.26, "H5": -0.32}, "work_function_eV": {"clean": 4.43, "with_it": 4.46}, "d_band_centre_of_the_bonded_atoms_when_clean_eV": 1.95, "largest_move_of_a_slab_atom_Å": 0.3, "wavenumbers_cm-1": "341i 7i 21 24 29 39 41 63 68 76 151 229 232 582 1070", "structure_Å": "Sc1 0.00 0.00 2.09; I2 -0.35 -2.62 2.99; I3 2.06 1.66 3.00; I4 -3.89 2.87 2.78; H5 -2.81 3.41 1.50; Sc(s) -0.38 -3.02 -0.02; Al(s) -0.40 1.89 -0.14; Al(s) 1.15 -0.63 -0.28; Al(s) -1.87 -0.54 -0.09; Sc(s) 2.48 1.89 0.00; Sc(s) -3.29 1.98 -0.06"}}, "notes": ["In rev-vdW-DF2, r²SCAN+rVV10, optB88-vdW, RPBE the top lies below the reactants or the products, so the barrier is only the rise to the higher of those."], "run_times": ["a search for a fragment's poses with the learned potential PET-MAD (68 atoms): 757 s on 16 vCPUs (AMD EPYC).", "a search for a step's saddles with the learned potential PET-MAD (69 atoms): 809 s on 16 vCPUs (AMD EPYC).", "rev-vdW-DF2 search for a saddle and its ends in our DFT code, with the learned potential PET-MAD choosing the steps (69 atoms): 294 s on 16 vCPUs (AMD EPYC).", "rev-vdW-DF2 relaxation of a slab in our DFT code (64 atoms): 17 s on 16 vCPUs (AMD EPYC).", "rev-vdW-DF2 single point on a slab in our DFT code, with a search for lower electronic states, 3 runs (64 to 69 atoms): 12 to 166 s each on 16 vCPUs (AMD EPYC).", "r²SCAN+rVV10 single point on a slab in our DFT code, with a search for lower electronic states, 2 runs (64 to 69 atoms): 69 to 92 s each on 16 vCPUs (AMD EPYC).", "optB88-vdW single point on a slab in our DFT code, with a search for lower electronic states, 2 runs (64 to 69 atoms): 29 to 38 s each on 16 vCPUs (AMD EPYC).", "RPBE single point on a slab in our DFT code, with a search for lower electronic states, 2 runs (64 to 69 atoms): 25 to 26 s each on 16 vCPUs (AMD EPYC).", "rev-vdW-DF2 force constants of an adsorbate by finite differences in our DFT code (69 atoms): 267 s on 16 vCPUs (AMD EPYC)."]}